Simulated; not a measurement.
{"formula": "BeP", "space_group": "C2/m", "property": "spin–orbit splittings at the band edges", "method": {"name": "r²SCAN with spin–orbit coupling", "program": "dft", "known_error": "In our tests on 11 semiconductors with no atom heavier than tellurium, r²SCAN's split-off energies were typically 5% under the measured ones (in Carrier and Wei, arXiv:cond-mat/0403409), while its gaps are usually too narrow, and its spin splittings have had only one test against measurement (Sakano et al., arXiv:1205.3005)."}, "notes": ["The bands, and so the gap, were made self-consistent with spin–orbit coupling, with no atom moved.", "The crystal has an inversion, which with time reversal keeps every level twofold, so no band's spins are split.", "Coordinates of k are in the reciprocal axes of the conventional cell."], "caution": "The crystal's structure or ground state is in some doubt; see the notes after the results.", "structure": {"cell": {"a": 4.985, "b": 5.498, "c": 4.996, "beta": 119.49}, "sites": [["Be", "4g", 0, 0.2132, 0], ["P", "4i", 0.1729, 0, 0.7435]], "relaxed_in": "r²SCAN", "starting_structure": "a calculated one from the Alexandria database"}, "values": {"r²SCAN_gap_without_the_coupling_eV": 0.36, "r²SCAN_gap_with_the_coupling_eV": 0.35, "valence_top_at": "near k = (0, 0.24, 0.5)", "conduction_bottom_at": "near k = (0.08, 1, 0.19)", "valence_spin_splitting_meV": 0, "valence_spin_splitting_coefficient_α_eV_Å": 0, "conduction_spin_splitting_meV": 0, "conduction_spin_splitting_coefficient_α_eV_Å": 0}, "ground_state": {"method": "r²SCAN", "program": "dft", "energy_above_hull_meV_per_atom": 65, "magnetic_order": "none"}, "notes_on_the_results": {"notes": ["Without the coupling, neither edge is a threefold level that lies clear of the other bands, so no split-off energy is given.", "The remaining notes are on the crystal's structure and ground state.", "In r²SCAN, a gap as narrow as this crystal's is often half the real one, or less."]}, "run_times": {"this_property": ["r²SCAN+SOC single point with band energies (4 atoms, 256 k-points, with a search for the band edges over many further k-points): 5 s on 16 vCPUs (Intel Xeon)."]}}